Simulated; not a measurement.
{"formula": "Li4PtSiO6", "space_group": "C2", "property": "effective masses", "method": {"name": "r²SCAN without spin–orbit coupling or phonons, as the bare bands' conductivity masses, averaged over each edge's carriers at 300 K", "program": "The DFT code and BoltzTraP2 26.3.1"}, "notes": ["A carrier's mass is the harmonic mean over directions.", "The distance to the next band is the least at one k-point, among the states within 0.1 eV of the edge.", "Coordinates of k are in the reciprocal axes of the conventional cell.", "The remaining notes are on the crystal's structure and ground state.", "In our tests on compounds of Rh, Ir, Pd, Pt or Au with oxygen or a halogen, the gap in r²SCAN was typically 30 to 50% narrower than HSE06's, which may itself be too wide."], "caution": "Some of these results are doubtful; see the notes after them.", "values": {"electron_mass_mₑ": 5.6, "electron_masses_by_direction_mₑ": {"at 6° from the normal to the bc plane": 5.2, "along b": 5.8, "at 6° from c": 6.0}, "electron_density_of_states_mass_mₑ": 11, "effective_density_of_conduction_states_at_300_K_per_cm3": 8.8e+20, "conduction_bottom_at": "zone-boundary point k = (0, 1, 0.5)", "distance_to_the_next_conduction_band_eV": 0.11, "hole_mass_mₑ": 4.3, "hole_masses_by_direction_mₑ": {"at 3° from the normal to the ab plane": 3.2, "along b": 3.8, "at 3° from a": 8.4}, "hole_density_of_states_mass_mₑ": 4.1, "effective_density_of_valence_states_at_300_K_per_cm3": 2.1e+20, "valence_top_at": "zone-boundary point k = (0, 1, 0)", "distance_to_the_next_valence_band_eV": 0.22}, "structure": {"cell": {"a": 4.978, "b": 8.637, "c": 4.99, "beta": 109.63}, "sites": [["Li", "2a", 0, 0, 0], ["Li", "2a", 0, 0.3257, 0], ["Li", "2a", 0, 0.6707, 0], ["Li", "2b", 0, 0.1642, 0.5], ["Pt", "2b", 0, 0.4979, 0.5], ["Si", "2b", 0, 0.8316, 0.5], ["O", "4c", 0.2173, 0.6808, 0.7226], ["O", "4c", 0.224, 0.8344, 0.2831], ["O", "4c", 0.2283, 0.9778, 0.7221]], "relaxed_in": "r²SCAN", "starting_structure": "a calculated one from the Open Quantum Materials Database"}, "ground_state": {"method": "r²SCAN", "program": "dft", "energy_above_hull_meV_per_atom": 38, "magnetic_order": "none"}, "notes_on_the_results": {"on_the_method": {"known_error": "We have no test on bands as narrow as its electrons' and holes', whose masses depend strongly on the functional, and whose real carriers often hop as small polarons."}}, "run_times": {"this_property": ["r²SCAN single point with band energies, 2 runs (12 atoms, 100 k-points): 15 s (bands at 56 k-points) and 23 s (bands at 159 k-points) on 4 vCPUs (Intel Xeon).", "r²SCAN single point with band energies, 3 runs (12 atoms, 100 k-points): from 10 s (bands at 294 k-points) to 14 s (bands at 320 k-points) on 16 vCPUs (Intel Xeon), summing to 35 s.", "BoltzTraP2, band interpolation and Boltzmann transport (12 atoms, 4 bands, 469 irreducible k-points): 13 s on 4 vCPUs (AMD EPYC).", "Together these used 13 vCPU-minutes."]}}